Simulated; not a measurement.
{"title": "SnH₄(g) → SnH₃* + H*, at the two atoms of one dimer (bare Ge and bare Ge) on Si(001)-2×1", "sort": "dissociative adsorption", "process": "epitaxy on Si from the vapour, or its doping, pretreatment or contamination", "equation": "SnH₄(g) → SnH₃* + H*", "surface": "Si(001)-2×1: rows of dimers, eight to a cell. It is clean. The site is the two atoms of one dimer (Ge and Ge), which are bare. In the equation, * marks a group on the surface.", "molecules": ["stannane"], "series": [{"series": "dissociative adsorption, as the reaction changes (crystal: Si; face: (001)-2×1; cover of the other sites: none; at the two atoms of one dimer (bare Ge and bare Ge))", "what_changes": "the reaction", "here": "SnH₄(g) → SnH₃* + H*"}, {"series": "dissociative adsorption, as the site's atoms change (reaction: SnH₄(g) → SnH₃* + H*; crystal: Si; face: (001)-2×1; cover of the other sites: none; site: the two atoms of one dimer)", "what_changes": "the site's atoms", "here": "at the two atoms of one dimer (bare Ge and bare Ge)"}, {"series": "dissociative adsorption, as the cover of the other sites changes (reaction: SnH₄(g) → SnH₃* + H*; crystal: Si; face: (001)-2×1; at the two atoms of one dimer (bare Ge and bare Ge))", "what_changes": "the cover of the other sites", "here": "none"}, {"series": "dissociative adsorption, as the site changes (reaction: SnH₄(g) → SnH₃* + H*; crystal: Si; face: (001)-2×1; cover of the other sites: none; site's atoms: Ge and Ge)", "what_changes": "the site", "here": "at the two atoms of one dimer (bare Ge and bare Ge)"}], "method": {"slab": "The slab has 7 atomic layers, and was built at the bulk's r²SCAN+rVV10 lattice constants. Its lowest two layers are held, as is the underside's ending of H. The top's reconstruction and cover were chosen, and weren't tested against others. For this record DFT relaxed all but the 64 held atoms of the slab's 144 (Ge₂Si₁₁₀H₃₂), in a periodic cell of 15.37 by 15.37 Å at 90° (2.36 nm²) that is 25 Å high.", "dft": "Plane-wave PAW DFT in our DFT code, with a cutoff of 510 eV (around which the plane waves fade out), the single k-point (0.25, 0.25), Gaussian smearing of 0.02 eV and a dipole correction. Each gas is one molecule in a box, at the same cutoff. Structures were converged on r²SCAN+rVV10's own forces, to 0.03 eV/Å unless a doubt says otherwise, by our optimiser, in which a learned potential only chooses the next point. Each energy is then a single point with a search for lower electronic states, magnetic ones included. The values in HSE06-D3(BJ), rev-vdW-DF2 and RPBE are such single points on r²SCAN+rVV10's structures, and not those methods' own minima or saddles. RPBE has no dispersion term, so can put a state that dispersion binds, as it does a large adsorbed molecule, far too high.", "search": "Paths were searched with the potential PET-MAD (PET-MAD-S 1.6, learned from r²SCAN without spin), with D3(BJ) added. From 2 choices of reacting atoms it relaxed 199 poses with the bonds half made, tried to climb from 14 of them to saddles, and drove the bonds from 20 other starts, and found 14 paths, repeats included. Some of those tries were on this slab with its other bare atoms of group IV capped by H, since the potential can let them catch the fragments. A saddle from there was only a first guess on the bare slab. 2 of the lowest paths were then tried in DFT. The record gives one that runs downhill from the gas if there is one, and otherwise the lowest, preferring those without side reactions. Each saddle has a negative curvature in DFT, and was followed down on both sides. A lower path, or another reaction altogether, may exist. Any barrier between the gas and the path's start wasn't searched for in DFT.", "zero_point_terms": "They are harmonic, from the vibrations of 11 atoms at and around the reacting bonds, with all the others held. Each is for r²SCAN+rVV10's own states, and needn't suit a method whose value is between others. ", "warnings": "The optimiser's points go through the program's interface for dynamics, which can warn of a trajectory's energy whenever the search jumps to an unrelated structure. A real change of electronic state at a given structure shows against its single point, and is then listed as a doubt."}, "known_errors": ["This sort of step missed our check against measurements. Against 3 measured activation energies of hydrides' and HCl's sticking on Si(001) and Ge(001), with zero-point terms added and the lowest of our mechanisms for each, r²SCAN+rVV10 was off by 0.33 eV on average (98% of their mean size), and too low in each. On the same structures the error was 0.26 eV (77%) in HSE06-D3(BJ), 0.21 eV (62%) in rev-vdW-DF2, 0.19 eV (57%) in RPBE. An apparent activation energy of sticking is only a rough measure of the saddle's energy from the gas.", "In 94 random steps of this kind, a second search with two to four times the tries found a path more than 0.1 eV lower, or one with no barrier, in 6, where barriers averaged 1.0 eV. Six slower ones hadn't ended, and neither search can find a mechanism that wasn't among its routes.", "On our structures, mostly of non-metals, VASP's single points repeated 133 of r²SCAN+rVV10's barriers to 0.008 eV on average (1% of their mean size), and 159 reaction energies to 0.012 eV (1%). A finer k-mesh moved such values by under 0.01 eV on average (under 1%), and by 0.17 eV at most.", "Energies are electronic ones, extrapolated to no smearing, with no zero-point, thermal or entropy terms and no spin–orbit coupling. They hold for this slab and coverage, and the slab's size wasn't varied for this case."], "reacting_bonds": {"site_and_mechanism": "SnH₃ goes to a surface Ge atom and H to the other", "bonds_to_form": ["Sn145–Ge12", "H146–Ge11"], "bonds_to_break": ["Sn145–H146"]}, "outcome": "One saddle was found on the path.", "values": [{"quantity": "barrier", "definition": "The energy of the saddle less that of the adsorbed complex. The path itself starts 0.08 eV above the latter, and no barrier between those two was calculated.", "eV": {"r²SCAN+rVV10": 0.24, "HSE06-D3(BJ)": 0.33, "rev-vdW-DF2": 0.35, "RPBE": 0.23}, "agreement": "The slab's 3 methods with dispersion span 0.11 eV, or 46% of r²SCAN+rVV10's value.", "zero_point_term_to_add_eV": {"r²SCAN+rVV10": 0.0}}, {"quantity": "saddle's energy from the gas", "definition": "The energy of the saddle less that of the reactants apart. It's negative where the saddle lies below the gas's level.", "eV": {"r²SCAN+rVV10": -0.46, "HSE06-D3(BJ)": -0.51, "rev-vdW-DF2": -0.29, "RPBE": 0.13}, "agreement": "The slab's 3 methods with dispersion agree on the sign, and span 0.22 eV, or 48% of r²SCAN+rVV10's value. RPBE, without dispersion, has the opposite sign to r²SCAN+rVV10.", "zero_point_term_to_add_eV": {"r²SCAN+rVV10": 0.02}}, {"quantity": "reverse barrier", "definition": "The energy of the saddle less that of the path's end.", "eV": {"r²SCAN+rVV10": 1.55, "HSE06-D3(BJ)": 1.62, "rev-vdW-DF2": 1.41, "RPBE": 1.36}, "agreement": "The slab's 3 methods with dispersion span 0.21 eV, or 14% of r²SCAN+rVV10's value.", "zero_point_term_to_add_eV": {"r²SCAN+rVV10": -0.04}}, {"quantity": "adsorption energy", "definition": "The energy of the adsorbed complex less that of the reactants apart. It's negative where the gas binds, before it reacts. Only places near the reacting sites were searched.", "eV": {"r²SCAN+rVV10": -0.7, "HSE06-D3(BJ)": -0.84, "rev-vdW-DF2": -0.64, "RPBE": -0.1}, "agreement": "The slab's 3 methods with dispersion agree on the sign, and span 0.20 eV, or 29% of r²SCAN+rVV10's value. RPBE, without dispersion, has the same sign as r²SCAN+rVV10.", "zero_point_term_to_add_eV": {"r²SCAN+rVV10": 0.02}}, {"quantity": "reaction energy", "definition": "The energy of the path's end less that of the reactants apart. It's negative where the step releases energy. The product is the minimum in which this path ends, and may not be the lowest.", "eV": {"r²SCAN+rVV10": -2.02, "HSE06-D3(BJ)": -2.12, "rev-vdW-DF2": -1.7, "RPBE": -1.24}, "agreement": "The slab's 3 methods with dispersion agree on the sign, and span 0.42 eV, or 21% of r²SCAN+rVV10's value. RPBE, without dispersion, has the same sign as r²SCAN+rVV10.", "zero_point_term_to_add_eV": {"r²SCAN+rVV10": 0.06}}], "rate_constants": {"about": "log₁₀ of rates in s⁻¹ over one saddle at one site, by harmonic transition-state theory. Each takes its method's energies, and r²SCAN+rVV10's quantum vibrations of the atoms that the zero-point terms cover, with those under 50 cm⁻¹ raised to that. The spread is that of the methods with dispersion. It isn't the whole error, since tunnelling, other paths, anharmonic motion and the other atoms' entropy are left out. None is given where a barrier is too low for the theory, or from a molecule that the method binds by under 3kT. They haven't been checked against measurements, and aren't rates of growth or etching.", "tables": [{"of": "From the gas over the saddle. It's for a free site and an ideal gas at 1 Torr, and holds while adsorbed molecules mostly desorb again. None is given where they would mostly fill the site.", "rates": [{"celsius": 400, "log10_per_second": {"r²SCAN+rVV10": null, "HSE06-D3(BJ)": null, "rev-vdW-DF2": 3.9, "RPBE": 0.8}}, {"celsius": 600, "log10_per_second": {"r²SCAN+rVV10": null, "HSE06-D3(BJ)": null, "rev-vdW-DF2": 3.6, "RPBE": 1.2}}, {"celsius": 800, "log10_per_second": {"r²SCAN+rVV10": 4.3, "HSE06-D3(BJ)": 4.5, "rev-vdW-DF2": 3.4, "RPBE": 1.5}, "spread_in_decades": 1.1}, {"celsius": 1000, "log10_per_second": {"r²SCAN+rVV10": 4.1, "HSE06-D3(BJ)": 4.2, "rev-vdW-DF2": 3.4, "RPBE": 1.7}, "spread_in_decades": 0.8}]}, {"of": "From the adsorbed complex over the saddle. The molecule can desorb instead, so this doesn't rank gases by how readily they react. ", "rates": [{"celsius": 400, "log10_per_second": {"r²SCAN+rVV10": 9.8, "HSE06-D3(BJ)": 9.1, "rev-vdW-DF2": 9.0, "RPBE": null}, "spread_in_decades": 0.8}, {"celsius": 600, "log10_per_second": {"r²SCAN+rVV10": 10.2, "HSE06-D3(BJ)": 9.6, "rev-vdW-DF2": 9.6, "RPBE": null}, "spread_in_decades": 0.6}, {"celsius": 800, "log10_per_second": {"r²SCAN+rVV10": 10.5, "HSE06-D3(BJ)": 10.0, "rev-vdW-DF2": 9.9, "RPBE": null}, "spread_in_decades": 0.6}, {"celsius": 1000, "log10_per_second": {"r²SCAN+rVV10": 10.6, "HSE06-D3(BJ)": 10.2, "rev-vdW-DF2": 10.2, "RPBE": null}, "spread_in_decades": 0.4}]}, {"of": "Backwards from the path's end over the saddle.", "rates": [{"celsius": 400, "log10_per_second": {"r²SCAN+rVV10": 1.2, "HSE06-D3(BJ)": 0.7, "rev-vdW-DF2": 2.2, "RPBE": 2.6}, "spread_in_decades": 1.5}, {"celsius": 600, "log10_per_second": {"r²SCAN+rVV10": 3.8, "HSE06-D3(BJ)": 3.4, "rev-vdW-DF2": 4.6, "RPBE": 4.9}, "spread_in_decades": 1.2}, {"celsius": 800, "log10_per_second": {"r²SCAN+rVV10": 5.4, "HSE06-D3(BJ)": 5.1, "rev-vdW-DF2": 6.1, "RPBE": 6.3}, "spread_in_decades": 1.0}, {"celsius": 1000, "log10_per_second": {"r²SCAN+rVV10": 6.6, "HSE06-D3(BJ)": 6.3, "rev-vdW-DF2": 7.1, "RPBE": 7.3}, "spread_in_decades": 0.8}]}]}, "notes": ["HSE06-D3(BJ)'s values are less sure, since the program warned of the surface before the step, the saddle, the path's end and the adsorbed complex (dispersion reference change)."], "states": {"about": "All of these are r²SCAN+rVV10's, unless a key names another method. An atom's number is its place in the cell, and a bonded neighbour is any atom within about 1.3 times the sum of the covalent radii, which at a saddle can be a mere contact. Energies count from the surface before the step, with any arriving gas far away. An imaginary wavenumber is from DFT's curvature along a direction that the optimiser's model gave, so its size is a lower limit. Stiff vibrations are the harmonic ones above 1300 cm⁻¹, of the atoms around the reacting bonds alone. Bader's charges are left out where their basins were doubtful, and on a slab with covalent bonds between like atoms, where their signs can mislead. Löwdin's are on another scale, and are too positive by the electrons that their orbitals miss, as their mean shows. A slab's gap and edges are those of the whole thin slab at its k-points, surface states and underside included, so they aren't the material's own. Those points omit Γ, so they can overstate even the slab's gap, and serve only to compare states. Where a molecule has no bound empty level, its LUMO is a state of its box. The dipole is the whole cell's, and is positive where its positive end is on top.", "in_order": [{"state": "the surface before the step", "is": "a minimum", "bonded_neighbours_Å": {"Ge11": "Si23 2.38, Si27 2.38, Ge12 2.52", "Ge12": "Si28 2.47, Si24 2.47, Ge11 2.52"}, "loewdin_charges_e": {"Ge11": 0.19, "Ge12": -0.13, "mean of all atoms": 0.04}, "gap_eV": {"r²SCAN+rVV10": 0.61, "HSE06-D3(BJ)": 0.98}, "band_edges_from_the_vacuum_eV": {"r²SCAN+rVV10": {"highest_filled": -5.32, "lowest_empty": -4.72}, "HSE06-D3(BJ)": {"highest_filled": -5.48, "lowest_empty": -4.5}}, "dipole_e_Å": -0.29}, {"state": "the arriving gas", "is": "a molecule of SnH₄", "lengths_Å": {"Sn145–H146": 1.7}, "stiff_vibrations_per_cm": [1944, 1950, 1950, 1950], "bonded_neighbours_Å": {"Sn145": "H146 1.70, H148 1.70, H149 1.71, H147 1.71", "H146": "Sn145 1.70"}, "loewdin_charges_e": {"Sn145": 0.6, "H146": -0.1, "mean of all atoms": 0.04}, "homo_lumo_gap_eV": {"r²SCAN+rVV10": 7.91, "HSE06-D3(BJ)": 8.1}}, {"state": "the adsorbed complex", "is": "a minimum off the path, the lowest that was found with the gas whole, which may lie at another site", "energy_eV": -0.7, "lengths_Å": {"Sn145–H146": 1.71, "H147–Si10": 1.71, "Sn145–Si10": 3.28}, "stiff_vibrations_per_cm": [1620, 1866, 1966, 1984], "bonded_neighbours_Å": {"Si10": "H147 1.71, Si26 2.36, Si22 2.36, Si9 2.42", "Sn145": "H148 1.70, H149 1.70, H146 1.71, H147 1.82", "H146": "Sn145 1.71", "H147": "Si10 1.71, Sn145 1.82"}, "loewdin_charges_e": {"Si10": 0.21, "Sn145": 0.77, "H146": -0.09, "H147": -0.1, "mean of all atoms": 0.04}, "gap_eV": {"r²SCAN+rVV10": 0.68, "HSE06-D3(BJ)": 1.06}, "dipole_e_Å": 0.17, "other_bonds_since_the_reactants": "Si10–H147 formed"}, {"state": "the path's start", "is": "a minimum", "energy_eV": -0.61, "lengths_Å": {"Sn145–Ge12": 3.86, "H146–Ge11": 1.8, "Sn145–H146": 1.81}, "other_bonds_since_the_reactants": "Ge11–Sn145 formed"}, {"state": "the saddle", "is": "a saddle", "energy_eV": -0.46, "lengths_Å": {"Sn145–Ge12": 3.11, "H146–Ge11": 1.66, "Sn145–H146": 2.0}, "angles_deg": {"H146–Sn145–Ge12": 76, "Sn145–H146–Ge11": 119}, "imaginary_wavenumber_per_cm": 72, "stiff_vibrations_per_cm": [1558, 1881, 1923, 1959], "bonded_neighbours_Å": {"Ge11": "H146 1.66, Si23 2.40, Si27 2.40, Ge12 2.55, Sn145 3.16", "Ge12": "Si28 2.44, Si24 2.44, Ge11 2.55, Sn145 3.11", "Sn145": "H149 1.70, H147 1.70, H148 1.72, H146 2.00, Ge12 3.11, Ge11 3.16", "H146": "Ge11 1.66, Sn145 2.00"}, "loewdin_charges_e": {"Ge11": 0.07, "Ge12": -0.21, "Sn145": 0.73, "H146": -0.06, "mean of all atoms": 0.04}, "gap_eV": {"r²SCAN+rVV10": 0.64, "HSE06-D3(BJ)": 1.02}, "dipole_e_Å": 0.09}, {"state": "the path's end", "is": "a minimum", "energy_eV": -2.02, "lengths_Å": {"Sn145–Ge12": 2.61, "H146–Ge11": 1.54, "Sn145–H146": 4.51}, "stiff_vibrations_per_cm": [1855, 1918, 1929, 2065], "bonded_neighbours_Å": {"Ge11": "H146 1.54, Si27 2.40, Si23 2.40, Ge12 2.50", "Ge12": "Si28 2.40, Si24 2.40, Ge11 2.50, Sn145 2.61", "Sn145": "H149 1.71, H148 1.71, H147 1.72, Ge12 2.61", "H146": "Ge11 1.54"}, "loewdin_charges_e": {"Ge11": 0.07, "Ge12": -0.1, "Sn145": 0.53, "H146": -0.01, "mean of all atoms": 0.04}, "gap_eV": {"r²SCAN+rVV10": 0.65, "HSE06-D3(BJ)": 1.03}, "dipole_e_Å": -0.19}]}, "structures": {"about": "Positions in Å of the reacting groups and the atoms that hold them, with the vacuum along +z. The slab is periodic in its plane, so two bonded atoms may be printed a cell apart. The minima and saddles are r²SCAN+rVV10's.", "the path's start": "Ge11 8.53 7.68 14.75; Ge12 11.00 7.69 15.43; Si23 7.79 5.63 13.76; Si24 11.43 5.87 13.81; Si27 7.79 9.74 13.77; Si28 11.43 9.50 13.81; Sn145 8.13 7.67 18.01; H146 7.57 7.67 16.28; H147 9.02 9.09 18.22; H148 6.61 7.68 18.78; H149 9.00 6.23 18.23", "the saddle": "Ge11 8.45 7.69 14.79; Ge12 10.95 7.69 15.30; Si23 7.79 5.62 13.76; Si24 11.43 5.84 13.79; Si27 7.79 9.75 13.76; Si28 11.43 9.54 13.79; Sn145 9.18 7.69 17.86; H146 7.87 7.69 16.34; H147 10.00 9.15 18.17; H148 7.69 7.72 18.72; H149 9.96 6.21 18.16", "the path's end": "Ge11 8.30 7.69 15.03; Ge12 10.80 7.69 15.07; Si23 7.81 5.68 13.80; Si24 11.43 5.79 13.73; Si27 7.81 9.69 13.81; Si28 11.43 9.59 13.73; Sn145 12.24 7.71 17.24; H146 7.80 7.69 16.48; H147 13.88 7.70 16.71; H148 11.97 9.13 18.15; H149 11.96 6.33 18.20"}, "run_times": ["relaxations with the learned potential PET-MAD and D3(BJ) (144 atoms): 112 s on 8 vCPUs (AMD EPYC).", "r²SCAN+rVV10 relaxation in our DFT code, with the learned potential PET-MAD choosing the steps, 6 runs (144 to 149 atoms): 55 to 196 s each on 16 vCPUs (AMD EPYC).", "r²SCAN+rVV10 single point in our DFT code, with a search for lower electronic states, 9 runs (144 to 149 atoms): 121 to 270 s each on 16 vCPUs (AMD EPYC).", "search for the step's paths with the learned potential PET-MAD and D3(BJ), 2 runs (149 to 163 atoms): 1,704 to 5,932 s each on 16 vCPUs (AMD EPYC).", "r²SCAN+rVV10 relaxation of a molecule in our DFT code, with the learned potential PET-MAD choosing the steps (5 atoms): 16 s on 8 vCPUs (AMD EPYC).", "r²SCAN+rVV10 single point of a molecule in our DFT code, with a search for lower electronic states (5 atoms): 17 s on 8 vCPUs (AMD EPYC).", "r²SCAN+rVV10 search for saddles and their ends in our DFT code, with the learned potential PET-MAD choosing the steps (149 atoms): 959 s on 16 vCPUs (AMD EPYC).", "rev-vdW-DF2 single point of a molecule in our DFT code, with a search for lower electronic states (5 atoms): 12 s on 8 vCPUs (AMD EPYC).", "RPBE single point of a molecule in our DFT code, with a search for lower electronic states (5 atoms): 8 s on 8 vCPUs (AMD EPYC).", "HSE06-D3(BJ) single point of a molecule in our DFT code, with a search for lower electronic states (5 atoms): 15 s on 8 vCPUs (AMD EPYC).", "rev-vdW-DF2 single point in our DFT code, with a search for lower electronic states (144 atoms): 125 s on 16 vCPUs (Intel Xeon).", "RPBE single point in our DFT code, with a search for lower electronic states (144 atoms): 60 s on 16 vCPUs (AMD EPYC).", "HSE06-D3(BJ) single point in our DFT code, with a search for lower electronic states (144 atoms): 20 s on one H200.", "rev-vdW-DF2 single points on 3 structures in our DFT code, with a search for lower electronic states (149 atoms): 225 s on 16 vCPUs (AMD EPYC).", "RPBE single points on 3 structures in our DFT code, with a search for lower electronic states (149 atoms): 221 s on 16 vCPUs (Intel Xeon).", "HSE06-D3(BJ) single points on 3 structures in our DFT code, with a search for lower electronic states (149 atoms): 67 s on one H100.", "r²SCAN+rVV10 force constants by finite differences in our DFT code, 4 runs (144 to 149 atoms): 320 to 1,419 s each on 16 vCPUs (AMD EPYC, Intel Xeon).", "r²SCAN+rVV10 force constants by finite differences in our DFT code (5 atoms): 55 s on 8 vCPUs (AMD EPYC)."]}